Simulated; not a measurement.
{"formula": "Rb3Sr2PuO6", "space_group": "C2/m", "property": "effective masses", "method": {"name": "r²SCAN without spin–orbit coupling or phonons, as the bare bands' conductivity masses, averaged over each edge's carriers at 300 K", "program": "The DFT code and BoltzTraP2 26.3.1"}, "notes": ["A carrier's mass is the harmonic mean over directions.", "The distance to the next band is the least at one k-point, among the states within 0.1 eV of the edge.", "The masses are averaged over magnetic domains.", "The moments are held in their order, which a real crystal may have lost at 300 K. Another order, even of nearly the same energy, can halve or double a heavy mass.", "Values are capped at 50 mₑ. A heavier mass is only rough, and the interpolation's noise can make it far too light.", "In reality an actinide's 5f bands are much changed by spin–orbit coupling and by correlation, which are left out, so the figures for any edge that is made of them are only a rough guide.", "The remaining notes are on the crystal's structure and ground state.", "A partly filled 5f shell has several states in r²SCAN, and a calculation can end in one that is up to 0.1 eV per atom above the lowest, with another gap and another ranking of the magnetic orders.", "r²SCAN puts the filled 5f levels of plutonium too high and the empty ones too low, so the real gap may be much wider than r²SCAN's, as it was by 1.5 to 2 eV in our tests of three dioxides.", "r²SCAN can choose the wrong magnetic order, or give one to a crystal that really has none."], "caution": "Some of these results are doubtful; see the notes after them.", "structure": {"cell": {"a": 6.308, "b": 10.909, "c": 6.812, "beta": 107.96}, "sites": [["Rb", "2a", 0, 0, 0], ["Rb", "4g", 0, 0.3309, 0], ["Sr", "4h", 0, 0.1665, 0.5], ["Pu", "2d", 0, 0.5, 0.5], ["O", "4i", 0.272, 0, 0.684], ["O", "8j", 0.2057, 0.3552, 0.6823]], "relaxed_in": "r²SCAN", "starting_structure": "a calculated one from the Alexandria database"}, "values": {"electron_mass_mₑ": "over 50", "electron_masses_by_direction_mₑ": {"along [101]": "over 50", "along b": "over 50", "at 5° from [10−1]": "over 50"}, "electron_density_of_states_mass_mₑ": 27, "effective_density_of_conduction_states_at_300_K_per_cm3": 3.6e+21, "distance_to_the_next_conduction_band_of_its_spin_eV": 0.39, "hole_mass_mₑ": 12, "hole_masses_by_direction_mₑ": {"along b": 7.3, "at 15° from the normal to the bc plane": 12, "at 15° from c": 35}, "hole_density_of_states_mass_mₑ": 9.5, "effective_density_of_valence_states_at_300_K_per_cm3": 7.3e+20, "distance_to_the_next_valence_band_of_its_spin_eV": 0.0}, "ground_state": {"method": "r²SCAN", "program": "dft", "energy_above_hull_meV_per_atom": 0, "magnetic_order": "antiferromagnetic"}, "notes_on_the_results": {"notes": ["Electrons: 280 mₑ along [101], 5400 along b and 20000 at 5° from [10−1], with a harmonic mean of 800. Their density-of-states mass, with all bands and valleys, is 27.4 mₑ. At the edge's own wavevector, the next band of its spin lies 0.40 eV higher. Among the states within 0.1 eV of the edge, that vertical distance falls to about 0.39 eV.", "HSE06 puts a band edge in another valley, so the masses may differ from these.", "The gap of these bands, 1.36 eV, is well under HSE06's, 3.10, so their edges may be other states than the real ones, or have other shapes.", "The magnetic cell is twice as large as the crystal's primitive cell. That folds the bands, so the next band can be the same one, brought from another wavevector.", "The remaining notes are on the crystal's structure and ground state.", "The ground state's moments on plutonium are the spins alone, without the orbital moments that spin–orbit coupling brings. The real moments on plutonium, and their order, may be quite different, or they may vanish."], "on_the_method": {"known_error": "We have no test on magnets or on bands as narrow as its electrons' and holes', whose masses depend strongly on the functional, and whose real carriers often hop as small polarons."}}, "run_times": {"this_property": ["r²SCAN single point with band energies, 6 runs (24 atoms, 90 k-points, spin-polarised): from 88 s (bands at 71 k-points) to 13 min (bands at 320 k-points) on 16 vCPUs, summing to 45 min.", "BoltzTraP2, band interpolation and Boltzmann transport (24 atoms, 10 bands, 286 irreducible k-points): 5 s on 4 vCPUs (AMD EPYC).", "Together these used 12 vCPU-hours."]}}